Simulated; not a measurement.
{"material": "amorphous Hf₅₈Ta₃₃Zr₉ oxide", "family": "optical oxide films and glasses", "design": {"base": "Hf", "second": "Ta", "second_percent": 33, "third": "Zr", "third_percent": 9, "fourth": null, "fourth_percent": 0}, "nominal_atomic_percent": {"Hf": 18.33, "O": 68.4, "Ta": 10.43, "Zr": 2.84}, "method": "One cell of this glass, which learned potentials quenched from the melt and DFT then relaxed. One cell's values scatter about the glass's. Springs kept the hot anions from pairing. So fast a quench leaves more disorder than a real glass has, and the composition may really crystallise or unmix. VASP then calculated the cells in r²SCAN+rVV10 at one k-point, without spin. A cell counts as relaxed if no force is over 0.15 eV/Å. A learned potential proposes how the ions follow a strain or a field, and directions in which it slides are pinned. That can leave one cell's modulus a fifth too high. The moduli are Voigt's averages, an upper bound. Neighbours are counted within 1.32 times the cation's usual distance to its three nearest anions, and their means are over the cations. The mean bond length averages each kind of bond's median. The formation energy is from the elements' crystals and molecules, whose runs had their own cutoff and k-meshes, with no correction. The electrons' responses are plain r²SCAN's. The spectrum is of independent electrons on a finer mesh, with the empty bands raised by HSE06's shift. Tauc's line is fitted where α is 30,000 to 200,000 per cm, and no gap is given where it ends well below the cells' lowest transitions. The index is at 633 nm, from ε∞ in a finite field, with that spectrum's dispersion.", "check_against_measurements": {"summary": "Against measurements on dense films and bulk glasses of oxides and oxynitrides, this method's mean error, and its root-mean-square error in a change, were: density 1% low and 5% (45 cases); Young's modulus 18% low and 21% (29 cases); index 1% high and 3% (34 cases); dielectric constant κ 3% low and 37% (76 cases); Tauc gap 13% low and 23% (31 cases, and 1 with no value). Over amorphous materials of all sorts, they were 1% high and 2% for 50 bond lengths, and 1% high and 13% for 53 coordination numbers. No formation energy or thermal conductivity was compared.", "properties": {"density": {"bar": "met", "least_change_taken_as_resolved": "12%"}, "Young's modulus": {"bar": "missed, with an error in a change of 21% (23% among films), against a bar of 11% and 64% for predicting no change", "least_change_taken_as_resolved": "26%"}, "refractive index": {"bar": "missed, with an error in a change of 4.1% among films, against a bar of 3.5% and 19% for predicting no change", "least_change_taken_as_resolved": "7%"}, "dielectric constant κ": {"bar": "missed, with an error in a change of 37% (45% among films), against a bar of 15% and 90% for predicting no change", "least_change_taken_as_resolved": "57%"}, "Tauc gap": {"bar": "missed, with an error in a change of 23%, against a bar of 9% and 39% for predicting no change", "least_change_taken_as_resolved": "26%"}, "mean bond length": {"bar": "missed, with an error in a change of 2.7% among films, against a bar of 2% and 22% for predicting no change", "least_change_taken_as_resolved": "4%"}, "mean coordination number": {"bar": "missed, with an error in a change of 13% (15% among films), against a bar of 10% and 69% for predicting no change", "least_change_taken_as_resolved": "17%"}}}, "atoms_in_the_cell": {"Hf": 18, "O": 67, "Ta": 10, "Zr": 3}, "density_g_per_cm3": 8.68, "youngs_modulus_gpa": 127.848, "mean_coordination": 6.226, "mean_bond_length_angstrom": 2.069, "formation_energy_ev_per_atom": -3.474, "static_dielectric_constant": 18.247, "refractive_index": 2.13, "tauc_gap_ev": 4.853, "bulk_modulus_gpa": 125.71, "shear_modulus_gpa": 48.045, "electronic_dielectric_constant": 4.382, "hse06_gap_between_levels_at_gamma_ev": 4.659, "failures": [], "structure_from_the_learned_potential": {"cubic_cell_side_angstrom": 10.702, "positions_angstrom": {"Hf": [[3.352, 9.08, 1.135], [10.288, 4.929, 3.605], [6.468, 9.816, 6.153], [7.61, 6.232, 5.592], [8.164, 9.418, 0.299], [0.448, 9.134, 8.793], [6.208, 3.634, 9.872], [7.715, 2.484, 5.423], [0.851, 9.961, 3.242], [5.525, 7.164, 10.08], [1.866, 0.786, 6.978], [3.485, 5.24, 8.184], [4.596, 2.47, 6.838], [2.435, 1.732, 1.345], [9.725, 10.051, 5.903], [8.83, 8.008, 3.283], [3.595, 8.38, 7.089], [4.799, 0.245, 9.5]], "O": [[10.659, 7.165, 8.958], [6.626, 4.048, 1.199], [10.068, 9.245, 1.916], [10.613, 8.483, 6.865], [7.174, 0.108, 9.717], [10.646, 0.149, 7.683], [4.349, 5.462, 2.331], [0.845, 4.855, 5.487], [4.515, 5.154, 10.137], [7.816, 8.382, 5.127], [8.345, 0.356, 4.646], [9.595, 6.259, 5.135], [2.785, 10.627, 2.686], [10.348, 6.716, 2.648], [9.565, 3.342, 4.801], [3.289, 5.704, 4.626], [8.374, 0.855, 1.444], [1.462, 4.449, 3.128], [8.135, 10.249, 7.285], [3.519, 1.394, 8.162], [0.81, 0.07, 5.185], [4.419, 2.919, 4.839], [4.597, 6.994, 8.245], [1.376, 5.952, 0.874], [5.383, 0.799, 2.197], [6.898, 5.578, 9.534], [3.164, 0.271, 0.124], [6.427, 6.858, 1.254], [7.202, 4.316, 5.89], [3.349, 3.397, 0.852], [3.102, 4.014, 6.656], [5.883, 6.21, 4.271], [2.267, 9.672, 7.959], [9.629, 10.113, 9.818], [9.713, 2.048, 9.953], [10.263, 8.838, 4.348], [7.551, 2.529, 8.822], [5.287, 8.069, 5.826], [0.911, 2.462, 8.016], [9.732, 4.797, 10.185], [5.161, 3.914, 8.077], [5.812, 10.455, 4.378], [2.819, 2.404, 3.2], [2.223, 6.712, 7.343], [7.5, 9.288, 2.304], [2.904, 8.329, 5.204], [8.505, 6.607, 7.38], [7.331, 8.113, 9.685], [5.301, 1.946, 10.214], [6.284, 1.392, 6.437], [3.635, 7.183, 0.376], [2.002, 4.665, 9.445], [8.061, 5.884, 3.299], [9.564, 3.557, 2.154], [7.086, 2.312, 3.547], [1.497, 2.437, 5.551], [5.022, 9.192, 10.574], [0.478, 1.017, 2.133], [4.406, 8.367, 2.749], [0.93, 2.788, 0.429], [9.256, 7.563, 0.42], [3.508, 0.565, 5.771], [10.365, 4.61, 7.735], [1.447, 8.806, 10.605], [9.188, 2.014, 6.872], [5.116, 9.793, 7.716], [1.727, 8.322, 2.36]], "Ta": [[7.043, 0.499, 2.976], [10.693, 3.247, 6.39], [9.853, 2.042, 1.218], [6.359, 5.454, 2.376], [8.566, 0.949, 8.678], [0.424, 7.568, 1.049], [0.354, 3.714, 9.496], [4.248, 7.328, 4.266], [2.623, 3.94, 4.6], [3.176, 5.25, 0.861]], "Zr": [[0.132, 6.51, 6.859], [8.66, 6.456, 9.381], [4.123, 0.978, 3.929]]}}, "structure_relaxed_by_dft": {"cubic_cell_side_angstrom": 10.68, "positions_angstrom": {"Hf": [[3.345, 9.071, 1.125], [10.265, 4.932, 3.587], [6.452, 9.802, 6.136], [7.586, 6.228, 5.592], [8.142, 9.406, 0.31], [0.458, 9.119, 8.786], [6.201, 3.625, 9.838], [7.709, 2.483, 5.402], [0.863, 9.924, 3.251], [5.511, 7.139, 10.068], [1.867, 0.787, 6.97], [3.488, 5.221, 8.17], [4.589, 2.473, 6.807], [2.44, 1.729, 1.337], [9.705, 10.038, 5.888], [8.793, 7.982, 3.266], [3.586, 8.348, 7.068], [4.789, 0.234, 9.469]], "O": [[10.627, 7.16, 8.978], [6.614, 4.026, 1.181], [10.053, 9.23, 1.914], [10.588, 8.475, 6.862], [7.16, 0.102, 9.696], [10.628, 0.153, 7.684], [4.332, 5.437, 2.35], [0.844, 4.849, 5.462], [4.502, 5.141, 10.111], [7.79, 8.378, 5.118], [8.316, 0.373, 4.63], [9.566, 6.254, 5.134], [2.791, 10.607, 2.664], [10.35, 6.719, 2.668], [9.527, 3.361, 4.793], [3.295, 5.693, 4.656], [8.35, 0.851, 1.427], [1.47, 4.472, 3.098], [8.119, 10.218, 7.269], [3.515, 1.396, 8.139], [0.826, 0.058, 5.184], [4.425, 2.929, 4.799], [4.596, 6.971, 8.224], [1.353, 5.936, 0.855], [5.361, 0.803, 2.166], [6.874, 5.568, 9.507], [3.15, 0.265, 0.105], [6.41, 6.815, 1.26], [7.171, 4.307, 5.88], [3.376, 3.372, 0.858], [3.083, 3.987, 6.644], [5.882, 6.214, 4.265], [2.27, 9.649, 7.94], [9.614, 10.078, 9.806], [9.725, 2.017, 9.936], [10.222, 8.828, 4.333], [7.566, 2.53, 8.8], [5.269, 8.05, 5.808], [0.913, 2.464, 7.996], [9.697, 4.775, 10.169], [5.152, 3.91, 8.055], [5.796, 10.442, 4.361], [2.77, 2.391, 3.207], [2.208, 6.701, 7.339], [7.478, 9.278, 2.305], [2.895, 8.338, 5.172], [8.493, 6.598, 7.375], [7.311, 8.098, 9.674], [5.284, 1.945, 10.157], [6.278, 1.386, 6.427], [3.626, 7.152, 0.395], [2.016, 4.645, 9.452], [8.056, 5.873, 3.295], [9.547, 3.555, 2.161], [7.06, 2.333, 3.529], [1.485, 2.428, 5.521], [5.007, 9.162, 10.549], [0.48, 0.996, 2.141], [4.406, 8.361, 2.73], [0.935, 2.791, 0.446], [9.193, 7.531, 0.484], [3.513, 0.595, 5.761], [10.352, 4.603, 7.723], [1.46, 8.788, 10.584], [9.184, 1.981, 6.838], [5.097, 9.771, 7.69], [1.727, 8.296, 2.354]], "Ta": [[7.027, 0.513, 2.955], [10.67, 3.248, 6.367], [9.849, 2.033, 1.229], [6.344, 5.408, 2.387], [8.567, 0.935, 8.658], [0.41, 7.556, 1.044], [0.359, 3.703, 9.481], [4.236, 7.31, 4.239], [2.614, 3.925, 4.585], [3.152, 5.231, 0.859]], "Zr": [[0.121, 6.506, 6.847], [8.632, 6.451, 9.385], [4.121, 0.986, 3.909]]}}, "run_times": ["melt and quench on the learned potential PET-MAD-S 1.6 (with VASP's single points, to correct its pressure), 6 runs (98 to 102 atoms): 7,319 to 11,178 s each on 4 vCPUs (AMD EPYC).", "r²SCAN+rVV10 relaxation in VASP, 6 runs (98 to 102 atoms): 327 to 1,118 s each on 16 vCPUs (AMD EPYC, Intel Xeon).", "r²SCAN response to a field in VASP, 4 runs (98 atoms): 1,099 to 2,452 s each on 16 vCPUs (AMD EPYC, Intel Xeon).", "r²SCAN+rVV10 force constants in VASP, 4 runs (98 atoms): 456 to 979 s each on 16 vCPUs (AMD EPYC, Intel Xeon).", "r²SCAN+rVV10 elastic constants in VASP, 6 runs (98 to 102 atoms): 777 to 2,250 s each on 16 vCPUs (AMD EPYC, Intel Xeon).", "HSE06 levels in VASP, 4 runs (98 atoms): 357 to 445 s each on 16 vCPUs (AMD EPYC).", "r²SCAN optical spectrum in VASP, 4 runs (98 atoms): 498 to 1,123 s each on 16 vCPUs (AMD EPYC, Intel Xeon)."]}